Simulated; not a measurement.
{"formula": "ZrTi3Rh2", "space_group": "P4mm", "property": "plasma frequency and Fermi velocity", "method": {"name": "r²SCAN", "program": "The DFT code and BoltzTraP2 26.3.1", "known_error": "In our tests on 28 metals, its plasma frequencies missed the measured ones by 13% in the median and were mostly too high, most of all in the magnets Fe and FeSn, at 1.7 and 2.6 times the measured."}, "notes": ["BoltzTraP2 interpolated the bands from 507 irreducible k-points. The sums over the Fermi surface are at 300 K, without spin–orbit coupling. The plasma frequency is Drude's, unscreened. All electrons are taken to have one mean free path λ, which isn't calculated. Correlations that make electrons heavier are left out."], "values": {"plasma_frequency_eV": 3.51, "rms_fermi_velocity_1e5_m_per_s": 3.88, "resistivity_times_mean_free_path_1e-16_ohm_m2": 16.2, "lowest_plasma_frequency_eV": 2.66, "highest_plasma_frequency_eV": 3.86, "resistivity_times_mean_free_path_along_best_axis_1e-16_ohm_m2": 13.6, "resistivity_times_mean_free_path_along_worst_axis_1e-16_ohm_m2": 26.5}, "structure": {"cell": {"a": 3.097, "c": 10.151}, "sites": [["Zr", "1a", 0, 0, 0], ["Ti", "1a", 0, 0, 0.3289], ["Ti", "1b", 0.5, 0.5, 0.4984], ["Ti", "1b", 0.5, 0.5, 0.8061], ["Rh", "1a", 0, 0, 0.6521], ["Rh", "1b", 0.5, 0.5, 0.1811]], "relaxed_in": "r²SCAN", "starting_structure": "a calculated one from the Open Quantum Materials Database"}, "ground_state": {"method": "r²SCAN", "program": "dft", "energy_above_hull_meV_per_atom": 49, "magnetic_order": "none"}, "notes_on_the_results": {"notes": ["The plasma frequency is 3.86 eV in the ab plane and 2.66 along c, with a root mean square of 3.51. On their own k-mesh, these sums have 0.51 states per eV and atom at the Fermi level.", "The resistivity times λ is 13.6 × 10⁻¹⁶ Ω m² in the ab plane and 26.5 along c, with a harmonic mean of 16.2."]}, "run_times": {"this_property": ["r²SCAN single point with band energies, 4 runs (6 atoms, 486 k-points): from 33 s (bands at 84 k-points) to 78 s (bands at 320 k-points) on 4 vCPUs (Intel Xeon), summing to 4.0 min.", "r²SCAN single point with band energies (6 atoms, 486 k-points, bands at 507 k-points): 14 s on 16 vCPUs (Intel Xeon).", "BoltzTraP2, band interpolation and Boltzmann transport, 3 runs (6 atoms, 6 bands): from 2 s (84 irreducible k-points) to 4 s (507 irreducible k-points) on 4 vCPUs (AMD EPYC), summing to 9 s.", "Together these used 20 vCPU-minutes."]}}